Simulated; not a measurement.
{"formula": "ScTaNbO6", "space_group": "P4_2nm", "property": "magnetic ground state among collinear orders", "method": {"name": "r²SCAN", "program": "dft", "known_error": "On insulators without a U in our tests, it told rightly whether a magnet has a net moment or is an antiferromagnet in 124 of 135, missed measured ordered moments by 0.4 μB on average, and gave an order to 9 of 22 that really have none. Its competing phases and elements may have used any of our builds. Put on one zero, their energies agreed within 0.13 meV per atom in nine of ten, but about one magnetic run in fifty ended in another state."}, "notes": ["The moments are spins alone, and a site's is that within a sphere whose radius is about 0.4 of its atom's shortest bond. That holds only a third to three quarters of a 4d or 5d ion's spin.", "The values with spin–orbit coupling rest on a further run, with no atom moved and the spins started along c. All the others leave it out."], "caution": "Some of these results are doubtful; see the notes after them.", "structure": {"cell": {"a": 4.76, "c": 9.443}, "sites": [["Sc", "2a", 0, 0, 0], ["Ta", "2a", 0, 0, 0.3395], ["Nb", "2a", 0, 0, 0.6691], ["O", "4c", 0.1932, 0.1932, 0.4943], ["O", "4c", 0.2013, 0.2013, 0.1772], ["O", "4c", 0.2061, 0.2061, 0.8321]], "relaxed_in": "r²SCAN", "starting_structure": "a calculated one from the Alexandria database"}, "values": {"magnetic_order": "antiferromagnetic", "kind_of_order_is_decided_in_this_method": true, "net_moment_μB_per_formula_unit": 0.0, "site_moments_μB": {"Nb": [0.43, -0.43]}, "with_spin_orbit": {"sizes_of_spin_moments_μB": {"Nb": 0.43}}, "without_it_on_the_same_k_points": {"sizes_of_spin_moments_μB": {"Nb": 0.43}}, "list_of_orders": [{"order": "the ground state's order (spins opposed in half of the Nb–Nb pairs at 4.76 Å and half at 5.80 Å)", "energy_meV_per_magnetic_atom": -3.8}, {"order": "parallel spins", "energy_meV_per_magnetic_atom": 0}, {"order": "spins opposed in all of the Nb–Nb pairs at 4.76 Å and half at 5.80 Å", "energy_meV_per_magnetic_atom": 0.1}, {"order": "spins opposed in none of the Nb–Nb pairs at 4.76 Å and half at 5.80 Å", "energy_meV_per_magnetic_atom": 0.8}]}, "ground_state": {"method": "r²SCAN", "program": "dft", "energy_above_hull_meV_per_atom": 59}, "notes_on_the_results": {"notes": ["By their coarse meshes of k-points, the list's energies can be several meV off.", "Spins are opposed in half of the Nb–Nb pairs at 4.76 Å and in half at 5.80 Å. The spins form (100) layers 2.4 Å apart, two up and two down.", "This is the lowest state found from eight collinear starts. The list's distances and energies, per Nb, are from rougher runs with fewer k-points, on the structure relaxed from parallel spins. With the full k-points, and relaxed only where that promised a gain, this state lies 3.8 meV per Nb below parallel spins. Relaxing this order promised next to no gain, so its structure is the one to which the parallel start relaxed. The list leaves out further states, from +2.7 up.", "Without a U, the gap in r²SCAN of a compound with moments on an open d shell can be several times too narrow."]}}